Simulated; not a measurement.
{"formula": "CdGeAs2", "space_group": "I-42d", "property": "point defect", "of": {"defect": "Ge vacancy"}, "method": {"name": "HSE06 supercell at one k-point, with the atoms held where r²SCAN+rVV10 left them after a search in PBEsol, and corrected for its size", "program": "VASP 6.6.1, with our DFT code for the band gap and the permittivities, our DFT code for the step to the valence-band top, and pydefect 0.10.1 for the correction", "known_error": "This sort of defect wasn't checked systematically, but donors' levels deeper than 0.1 eV were 0.3 eV from measured ones on average, and anion vacancies' 0.5 eV. Any check of this hybrid's levels against measurement, here or in the notes, used r²SCAN's step from the supercell's highest filled level to the valence-band top. None was repeated with the hybrid's own step, which is used here. That step is calculated in our DFT code, and is taken to be the same in VASP."}, "caution": "Some of these results are doubtful; see the notes after them.", "values": {"host_band_gap_eV": 0.52, "stable_charges": [2, 0], "transition_levels": [{"charges": "+2/0", "above_valence_band_eV": 0.04, "below_conduction_band_eV": 0.48}]}, "structure": {"cell": {"a": 5.957, "c": 11.236}, "sites": [["Cd", "4a", 0, 0, 0], ["Ge", "4b", 0, 0, 0.5], ["As", "8d", 0.2784, 0.25, 0.125]], "relaxed_in": "r²SCAN+rVV10", "starting_structure": "a calculated one from the Materials Project"}, "ground_state": {"method": "r²SCAN+rVV10", "program": "our DFT code", "energy_above_hull_meV_per_atom": 0, "magnetic_order": "none"}, "notes_on_the_results": {"notes": ["Charges from +2 to −4 were calculated, in a supercell of 48 atoms whose images lie 11.0 Å apart. There, at one mean-value k-point, away from Γ, VASP relaxed 42 defect structures with PBEsol, and then, with r²SCAN+rVV10, the best at each charge that the defect held. A relaxation stops, often at its first step in the second functional, once it is predicted to gain under 4 meV more in the first or 8 meV in the second, and that gain is counted. One that runs out of steps may have up to 50 meV left. The size correction (after Kumagai and Oba) uses a static permittivity of 15.2 to 15.7 by axis, from our DFT code's perturbation theory with r²SCAN. That functional gives this crystal a direct gap of only 0.18 eV, so the permittivity is a rough one, from a coarse k-mesh that avoids the points of high symmetry.", "VASP then ran HSE06 on five of the defect's structures and on the perfect cell, with the atoms held. Those are the states that were stable in r²SCAN or might become so, and the hybrid hasn't tested any other charge. The valence-band top is the perfect cell's highest level, moved by HSE06's own step from its k-point to the true top, and the gap of 0.5 eV is HSE06's by our DFT code. The step from the perfect cell's highest filled level to the valence-band top is 0.47 eV, by two HSE06 runs in our DFT code on r²SCAN+rVV10's structures: the perfect supercell at its one k-point, and the crystal's own cell on a k-mesh. Having only one k-point shifts that level, usually downwards through the exact exchange, and counting the step from it cancels that error.", "As the Fermi level rises through the gap, the defect's charge goes from +2 to 0. (+2/0) lies 0.04 eV above the valence-band top and 0.48 eV below the conduction-band bottom. It takes more than one electron at once (negative U), and there the charge +1 lies 0.14 eV higher. No negative state was found to be stable in the gap.", "Counting from the valence-band top, the study from r²SCAN+rVV10's energies, in the same gap, has no level in the gap.", "At a charge of 0, one As atom nearby moves 2.2 Å, into the empty site, and then has 3 As at 2.48 Å. At a charge of +2, one As atom nearby moves 2.2 Å, into the empty site, and then has 3 As at 2.46 Å.", "At a charge of −2 or above, the vacancy's holes can bond the anions around it in many ways. So further starting structures brought those anions together, or moved one towards the empty site. The most promising new structures, if any, were also relaxed in r²SCAN+rVV10, and count where it finds them clearly lower. A still lower one isn't ruled out. That near the valence-band top, and at so high a charge, (+2/0) may not lie in the gap at all, given the error of the correction for the cell's size.", "At a charge of 0 and +2 it has in effect become As on Ge's site beside a vacancy of As. No barrier to that change was calculated, so a plain vacancy may persist, with other levels. Only the nearest neighbours are listed, so longer bonds may be left out.", "The remaining notes are on the crystal's structure and ground state.", "In r²SCAN+rVV10, a gap as narrow as this crystal's is often half the real one, or less."]}, "run_times": {"this_property": ["Our DFT code, r²SCAN single point, 2 runs (8 atoms): 5 s (75 k-points) and 8 s (200 k-points) on 4 vCPUs (AMD EPYC).", "Our DFT code, r²SCAN single point with band energies, 4 runs (8 atoms): from 6 s (147 k-points, bands at 3 k-points) to 13 s (5×5×5 k-mesh, bands at 4 k-points) on 4 vCPUs (AMD EPYC), summing to 39 s.", "Our DFT code, HSE06 single point (8 atoms, 75 k-points): 23 s on 16 vCPUs (AMD EPYC).", "Our DFT code, HSE06 single point with band energies (8 atoms, 75 k-points, bands at 3 k-points): 57 s on 16 vCPUs (AMD EPYC).", "Our DFT code, r²SCAN DFPT permittivity and Born charges with their ground state (8 atoms, 75 k-points): 13 min on 4 vCPUs (AMD EPYC).", "Our DFT code, r²SCAN DFPT Γ-point phonons with their ground state (8 atoms, 75 k-points): 9.9 min on 16 vCPUs (AMD EPYC).", "pydefect, finite-size charge corrections, 44 runs: 2 to 3 s each on 4 vCPUs, summing to 93 s.", "Our DFT code, HSE06 single point of the perfect supercell for the step to the valence-band top (48 atoms, 1 k-point): 11 s on 16 vCPUs (Intel Xeon).", "Our DFT code, HSE06 single point with band edges for the step to the valence-band top (8 atoms, 125 k-points): 9 s on 16 vCPUs (Intel Xeon).", "Its runs, timed or not, include those on the perfect crystal, and the semilocal search for the defect's structures."]}}